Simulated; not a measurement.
{"what": "The least recoil energy that knocks HfF off a surface, as in sputtering and in the ion step of plasma atomic layer etching", "surface": "hydroxylated monoclinic HfO₂(001), with 7.6 bridging OH per nm², then modified (added HF: 6 in the cell, or 5.7 per nm²)", "kick": "It's given to the group HfF, led by its Hf, along the outward normal. All its atoms get the same velocity, whereas a real collision usually hits one. Of a recoil of the Hf alone, only 90% would be the motion of the group as a whole, so its threshold could be quite different.", "series": "Other records change the material, its ending, the modifier, its coverage, the kicked atoms or the angle.", "method": "Born–Oppenheimer molecular dynamics in plane-wave PAW DFT, with r²SCAN in VASP, a cutoff of 400 eV and no dipole correction. It has Γ alone, Gaussian smearing of 0.08 eV, whose free energy it follows, and the PAW files F, H, Hf_pv and O.", "search": "The kicked atoms are given one common velocity, and the rest start still, at 0 K. Velocity Verlet moves them on VASP's forces, with no thermostat and a time step that keeps each move under about 0.1 Å. As bonds stretch, the electrons are solved again from spin-polarised starts, and a lower state is taken. A trial near the threshold then goes back to about where that state became the lower. The energy that it still gains is added to the outward motion of the kicked atoms and their ligands. A trial ends once the leading atom has turned back, or has come clear, with whatever it carries, by 2.5 Å more than the covalent radii's sum and at least 4 Å, or by 0.8 Å less once it's over the whole slab and pulled by under 0.2 eV/Å. One that does neither in 1.6 ps or 700 steps, or that nears the slab's next image, counts as not leaving. One that is clear counts as leaving if it has energy to spare. That is its kinetic energy along the normal, less the binding that remains and the numerical drift of the total energy, of which a hot molecule, or one with atoms that weren't kicked, is charged only its rise's share. The binding comes from the slab and the fragment calculated apart, each neutral and as it stands. Kicks are tried until one that takes it off and one that doesn't lie within 6%. That assumes that a stronger kick never does less, which can fail where the atom runs into others or can take them with it. Where that seemed likely, a weaker kick was tried too.", "limits": "This is one site and one direction, and counts only the first flight. What leaves is taken to be neutral, and the electrons stay in their lowest state that was found. Their total spin is free to change, which a real flight may be too quick for, and would then cost more. There are no vibrations, which would spread the threshold, and no spin–orbit coupling, which would lower it for a heavy open-shell atom. It isn't the ion energy at which sputtering begins, since an ion passes on only part of its energy, and that has to be turned outwards.", "check_against_measurements": "Three thresholds in r²SCAN were checked against electron-beam damage. A threshold's largest part is the energy to free an atom, which was checked by 24 elements' cohesive energies, without zero-point or spin–orbit terms. In r²SCAN those are a mean of 0.36 eV (6%) off, and the differences between elements 0.51 eV (25%), of which 94% have the right sign. The three thresholds meet the marks that were set beforehand, and those differences miss theirs, of 20%. Neither check has a surface of this sort, so it's unchecked.", "slab": "Hf₃₂F₆H₂₂O₇₂, over 106 Å². The slab was cut from the bulk crystal, with 4 trilayers, of which the lowest is held. Water was split on it, at places that were sought with the learned potential PET-MAD and ranked in r²SCAN+rVV10. Its back has the same ending, which is held too. The modified layer is the lowest, in r²SCAN+rVV10 in our DFT code, of those that learned potentials proposed after 12,669 trial structures. A plasma leaves a layer that is less ordered, and often thicker. Its lattice is r²SCAN+rVV10's, from our DFT code. Its free atoms were relaxed in r²SCAN in VASP, to a largest force of 0.04 eV/Å.", "threshold_in_r²SCAN": {"eV": 12.7, "between_eV": [12.34, 13.02], "found": "as the middle of those two kicks, to within 2.7%", "the_Hf_leaves_just_above_it_as": "HfF₂(OH)₂(OH₂), so stretched that it may come apart"}, "the_kicked_atoms": {"about": "In r²SCAN, before the kick. Bonds are judged by distance, up to 1.25 times the covalent radii's sum, but none is counted between a compound's cations, and only one for an H on a non-metal. Bader's charges scatter by about 0.1 e between like atoms.", "kicked_mass_Da": 197.5, "depth_of_the_Hf_under_the_highest_atom_Å": 1.93, "bonds_to_the_rest_Å": {"Hf–O": [2.06, 2.1, 2.12, 2.12, 2.2], "Hf–F": [2.1]}, "bonds_within_the_group_Å": {"Hf–F": [2.03]}, "in_the_way": "Going straight, a kicked Hf would pass 1.87 Å from O 73. They're 2.12 Å apart at rest, and their covalent radii sum to 2.41. That atom is carried off too.", "Bader_charges_e": {"the_kicked_Hf": 2.7, "the_whole_group": 1.94, "mean_of_the_atoms_that_hold_it": {"F": -0.77, "O": -1.34}}, "the_slab's_gap_on_these_k_points_eV": 4.77}, "frozen_removal_energy": {"about": "The energy to take the kicked atoms far away with every atom frozen, theirs and the slab's, as single points on the r²SCAN structure. The slab and the free atoms are each neutral, and each the lowest that a few starting spins led to. The other methods start from r²SCAN's electronic states, and only rVV10 has long-range dispersion. Nothing relaxes, so it's more than a desorption energy.", "eV": {"r²SCAN": 20.89, "r²SCAN+rVV10": 21.31, "PBEsol": 20.6, "RPBE": 18.09, "HSE06": 20.82}, "the_methods": "agree that it costs energy", "spread_eV": 3.22, "spread_%_of_r²SCAN's": 15.4, "moments_in_r²SCAN_μB": {"free HfF": 1, "the slab that is left": 3.0}}, "trials_in_r²SCAN": [{"kick_eV": 10.49, "outcome": "the Hf turned back", "after_fs": 271, "steps_calculated": 181, "highest_rise_of_the_group's_centre_Å": 2.68, "drift_of_the_total_energy_%_of_the_kick": 6.2}, {"kick_eV": 12.34, "outcome": "the Hf turned back", "after_fs": 310, "steps_calculated": 207, "highest_rise_of_the_group's_centre_Å": 3.27, "drift_of_the_total_energy_%_of_the_kick": 5.5}, {"kick_eV": 13.02, "outcome": "HfF₂(OH)₂(OH₂) leaves, and is so stretched that it may come apart", "after_fs": 525, "steps_calculated": 386, "highest_rise_of_the_group's_centre_Å": 5.57, "binding_that_remains_eV": 0.07, "spare_eV": 0.11, "drift_of_the_total_energy_%_of_the_kick": 10.6}, {"kick_eV": 18.64, "outcome": "HfF₂(OH)₂(OH₂) leaves", "after_fs": 208, "steps_calculated": 139, "highest_rise_of_the_group's_centre_Å": 5.44, "kinetic_energy_along_the_normal_eV": 6.88, "binding_that_remains_eV": 0.21, "spare_eV": 6.36, "drift_of_the_total_energy_%_of_the_kick": 4.0}, {"kick_eV": 29.54, "outcome": "HfF(OH)₂(OH₂) leaves", "after_fs": 225, "steps_calculated": 163, "highest_rise_of_the_group's_centre_Å": 8.42, "kinetic_energy_along_the_normal_eV": 13.36, "binding_that_remains_eV": 1.21, "spare_eV": 11.69, "gained_by_changes_of_spin_state_eV": 0.01, "drift_of_the_total_energy_%_of_the_kick": 2.7}], "the_slowest_flight_that_left": {"about": "In r²SCAN, after the kick of 13.02 eV. The rise, the kinetic energy and the pull are along the normal, for the centre of mass of the kicked atoms with any ligands that hung on them, less any that have broken away. Their moment is that within the PAW spheres, which hold only part of it.", "columns": ["fs", "rise_Å", "kinetic_energy_eV", "the_cell's_potential_energy_eV", "pull_back_eV_per_Å", "moment_μB"], "rows": [[14.8, 0.51, 11.1, 1.58, 5.66, 0.0], [31.3, 1.02, 8.41, 3.38, 4.89, 0.0], [50.8, 1.53, 5.97, 4.99, 4.6, 0.0], [73.3, 2.02, 3.79, 6.59, 4.56, 0.0], [103.3, 2.5, 1.87, 7.75, 2.11, 0.0], [148.3, 3.01, 0.98, 8.44, 0.0], [200.8, 3.5, 0.77, 9.48, 0.3, 0.0], [263.8, 4.01, 0.53, 9.59, 0.83, 0.0], [347.6, 4.5, 0.28, 8.79, -0.95, 0.0], [435.7, 5.0, 0.33, 9.59, 1.34, 0.0], [515.44, 5.5, 0.39, 9.97, -1.49, 0.0]], "hardest_pull_eV_per_Å": 5.71, "at_a_rise_of_Å": 0.56, "as_HfF₂(OH)₂(OH₂)_comes_clear": {"angle_from_the_normal_deg": 31, "kinetic_energy_of_its_sideways_motion_eV": 0.15, "kinetic_energy_of_its_rotation_and_vibration_eV": 0.89, "kinetic_energy_of_the_slab_eV": 2.81, "largest_move_of_an_atom_of_the_slab_Å": 4.06}}, "tests_of_the_method": {"The frozen removal energy in r²SCAN on a shifted 2×2 mesh": {"eV": 20.93, "difference_eV": 0.05, "difference_%": 0.2}, "The frozen removal energy in r²SCAN with harder or semicore PAW files at 600 eV": {"eV": 20.69, "difference_eV": -0.19, "difference_%": -0.9}}, "structure": {"about": "In Å, with atoms counted from 0.", "cell": [[10.179, 0.0, 0.0], [0.0, 10.368, 0.0], [0.0, 0.0, 25.8]], "symbols": ["H", "H", "H", "H", "O", "O", "O", "O", "H", "H", "H", "H", "O", "O", "O", "O", "O", "O", "O", "O", "Hf", "Hf", "Hf", "Hf", "Hf", "Hf", "Hf", "Hf", "O", "O", "O", "O", "O", "O", "O", "O", "O", "O", "O", "O", "Hf", "Hf", "Hf", "Hf", "O", "O", "O", "O", "O", "O", "O", "O", "Hf", "Hf", "Hf", "Hf", "O", "O", "O", "O", "O", "O", "O", "O", "Hf", "Hf", "Hf", "Hf", "O", "O", "O", "O", "O", "O", "H", "H", "F", "F", "H", "H", "H", "H", "H", "F", "O", "O", "O", "O", "Hf", "Hf", "Hf", "Hf", "O", "O", "O", "O", "O", "O", "O", "O", "Hf", "Hf", "Hf", "Hf", "O", "O", "O", "O", "O", "O", "O", "O", "Hf", "Hf", "Hf", "Hf", "O", "O", "O", "O", "O", "O", "H", "H", "F", "F", "H", "H", "H", "H", "H", "F"], "positions": [[8.379, 7.145, 2.0], [3.289, 7.146, 2.0], [3.292, 1.962, 2.0], [8.381, 1.962, 2.001], [8.919, 6.507, 2.472], [3.829, 6.508, 2.472], [8.92, 1.324, 2.473], [3.831, 1.323, 2.473], [0.564, 5.377, 2.64], [0.565, 0.193, 2.641], [5.654, 0.192, 2.641], [5.653, 5.374, 2.643], [9.429, 9.07, 2.774], [4.34, 9.07, 2.774], [9.429, 3.885, 2.775], [4.339, 3.886, 2.775], [1.187, 5.975, 3.099], [6.277, 0.791, 3.099], [1.188, 0.791, 3.1], [6.276, 5.973, 3.1], [2.993, 4.966, 3.691], [8.083, 4.966, 3.691], [2.994, 10.15, 3.691], [8.083, 10.15, 3.691], [10.158, 7.59, 3.924], [5.069, 7.59, 3.924], [10.158, 2.406, 3.924], [5.069, 2.406, 3.925], [1.733, 8.621, 4.218], [6.823, 8.621, 4.218], [6.823, 3.437, 4.218], [1.733, 3.438, 4.218], [3.592, 6.409, 5.028], [8.681, 6.409, 5.028], [3.591, 1.225, 5.029], [8.681, 1.225, 5.029], [4.035, 9.073, 5.294], [9.124, 3.891, 5.299], [0.801, 6.854, 5.849], [5.892, 1.668, 5.848], [7.555, 7.959, 6.188], [7.552, 2.778, 6.189], [4.71, 5.392, 6.649], [4.711, 0.204, 6.645], [6.424, 4.303, 6.893], [1.329, 9.481, 6.896], [8.223, 6.51, 7.605], [8.213, 1.329, 7.613], [3.624, 9.015, 7.833], [8.722, 3.833, 7.845], [0.347, 6.023, 8.546], [5.414, 0.824, 8.535], [2.076, 10.148, 8.792], [2.071, 4.93, 8.799], [9.373, 7.573, 9.227], [9.368, 2.38, 9.239], [0.929, 8.603, 9.478], [6.054, 3.339, 9.428], [2.715, 6.459, 10.199], [2.684, 1.272, 10.246], [8.307, 9.156, 10.371], [8.299, 3.965, 10.411], [10.049, 7.01, 11.195], [10.073, 1.76, 11.158], [6.761, 7.952, 11.368], [6.725, 2.766, 11.431], [8.933, 0.193, 11.832], [3.789, 5.436, 11.828], [5.739, 2.969, 13.624], [0.568, 9.564, 12.031], [7.269, 6.423, 12.752], [2.185, 1.148, 12.701], [8.069, 8.875, 12.799], [2.96, 3.759, 12.816], [2.311, 1.341, 13.639], [5.239, 3.798, 13.757], [4.746, 5.576, 13.616], [5.659, 4.53, 11.552], [2.679, 3.782, 13.739], [1.117, 10.189, 12.56], [6.508, 5.975, 13.168], [8.205, 8.523, 13.684], [5.134, 2.197, 13.762], [9.538, 0.751, 13.707], [-1.055, 9.073, 5.294], [4.034, 3.891, 5.299], [-4.289, 6.854, 5.849], [0.802, 1.669, 5.848], [2.465, 7.959, 6.188], [2.463, 2.778, 6.189], [-0.379, 5.392, 6.649], [-0.378, 0.204, 6.645], [1.334, 4.303, 6.893], [-3.76, 9.481, 6.896], [3.134, 6.51, 7.605], [3.124, 1.329, 7.613], [-1.465, 9.015, 7.833], [3.632, 3.833, 7.845], [-4.742, 6.023, 8.546], [0.325, 0.824, 8.535], [-3.013, 10.148, 8.792], [-3.018, 4.93, 8.799], [4.284, 7.573, 9.227], [4.278, 2.38, 9.239], [-4.16, 8.603, 9.478], [0.964, 3.339, 9.428], [-2.375, 6.459, 10.199], [-2.406, 1.272, 10.246], [3.218, 9.156, 10.371], [3.209, 3.965, 10.411], [4.959, 7.01, 11.195], [4.984, 1.76, 11.157], [1.671, 7.952, 11.368], [1.635, 2.766, 11.431], [3.844, 0.193, 11.832], [-1.301, 5.436, 11.828], [0.65, 2.969, 13.624], [-4.521, 9.564, 12.031], [2.179, 6.423, 12.752], [-2.904, 1.148, 12.701], [2.979, 8.875, 12.799], [-2.129, 3.759, 12.816], [-2.778, 1.341, 13.639], [0.15, 3.798, 13.757], [-0.344, 5.576, 13.616], [0.569, 4.53, 11.553], [-2.41, 3.783, 13.739], [-3.973, 10.189, 12.56], [1.418, 5.975, 13.168], [3.116, 8.523, 13.684], [0.044, 2.197, 13.762], [4.448, 0.75, 13.707]], "held_atoms": [0, 1, 2, 3, 4, 5, 6, 7, 8, 9, 10, 11, 12, 13, 14, 15, 16, 17, 18, 19, 20, 21, 22, 23, 24, 25, 26, 27, 28, 29, 30, 31, 32, 33, 34, 35], "kicked_atoms": [67, 76], "direction_of_the_kick": [0, 0, 1], "moves_of_over_0.2_Å_by_the_end_of_the_trial_at_13.02_eV": {"Hf 54": [0.05, -0.01, -0.21], "O 56": [0.14, -0.17, -0.19], "O 59": [-0.14, -0.16, 0.01], "O 60": [-0.02, -0.01, -0.29], "O 61": [-0.06, -0.05, 0.18], "O 63": [-0.06, 0.18, 0.07], "Hf 64": [0.09, 0.06, -0.24], "Hf 65": [-0.29, -0.1, -0.21], "Hf 66": [-0.09, 0.21, 0.1], "Hf 67": [0.9, 1.44, 5.71], "O 68": [3.54, -5.95, 4.03], "O 69": [-0.03, 0.14, -0.35], "O 70": [0.03, 0.12, -0.16], "O 71": [0.4, 0.33, 0.02], "O 72": [-0.01, 0.2, -0.08], "O 73": [2.52, 3.58, 6.48], "H 74": [0.43, 0.39, 0.0], "H 75": [3.55, -7.33, 4.53], "F 76": [-1.11, 2.8, 4.17], "F 77": [0.23, 1.67, 4.68], "H 78": [3.36, 3.08, 6.18], "H 79": [-0.03, -0.25, -0.11], "H 80": [0.23, -0.21, -0.32], "H 82": [3.78, -4.29, 4.06], "Hf 100": [0.1, 0.03, -0.19], "O 106": [0.12, -0.09, -0.19], "O 109": [-0.01, -0.29, 0.09], "O 110": [0.18, -0.12, -0.07], "O 111": [-0.13, -0.22, -0.05], "Hf 112": [0.06, -0.09, -0.19], "Hf 114": [-0.11, -0.34, 0.27], "O 118": [1.28, -0.99, 4.6], "O 119": [0.07, 0.37, 0.06], "O 120": [-0.31, -0.2, -0.08], "O 121": [-2.45, 0.33, -0.42], "H 122": [0.0, 0.49, 0.04], "H 123": [-0.13, -0.2, -0.08], "F 124": [-1.16, -1.14, -0.22], "F 125": [0.22, 0.1, 0.27], "H 126": [-3.13, 0.43, -1.34], "H 127": [-0.17, -0.38, 0.34], "H 128": [2.14, -1.15, 3.44], "H 129": [2.09, -2.65, -2.26], "H 130": [0.44, -0.06, 0.14], "F 131": [-0.16, -0.59, 0.22]}}, "run_times": ["r²SCAN relaxation in VASP (132 atoms): 335 s on 32 vCPUs (AMD EPYC).", "single point in VASP (r²SCAN), 9 runs (122 to 132 atoms): 83 to 2,518 s each on 32 vCPUs (AMD EPYC, Intel Xeon).", "single points of a free atom or molecule in VASP, in several spin states (r²SCAN), 5 runs (2 to 10 atoms): 113 to 609 s each on 16 vCPUs (AMD EPYC, Intel Xeon).", "a leg of a r²SCAN trajectory in VASP, 16 runs (132 atoms): 1,606 to 4,982 s each on 32 vCPUs (AMD EPYC, Intel Xeon).", "single points in VASP (r²SCAN, r²SCAN+rVV10, PBEsol, RPBE), 2 runs (130 to 132 atoms): 133 to 502 s each on 32 vCPUs (AMD EPYC, Intel Xeon).", "single points of a free atom or molecule in VASP, in several spin states (r²SCAN, r²SCAN+rVV10, PBEsol, RPBE) (2 atoms): 245 s on 16 vCPUs (AMD EPYC).", "r²SCAN single point in VASP, with Bader's charges by critic2 (132 atoms): 158 s on 32 vCPUs (Intel Xeon).", "single points in VASP (r²SCAN, HSE06), 2 runs (130 to 132 atoms): 1,113 to 3,361 s each on 32 vCPUs (AMD EPYC).", "single points of a free atom or molecule in VASP, in several spin states (r²SCAN, HSE06) (2 atoms): 309 s on 16 vCPUs (AMD EPYC)."]}